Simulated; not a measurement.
{"formula": "Ba3Au3Ga2", "space_group": "Cmcm", "property": "Bader charges", "method": {"name": "r²SCAN, with Bader's analysis of the density", "program": "our DFT code", "known_error": "In our tests on over 100 crystals, our DFT code's and VASP's mean charges of an element differed by 0.01 e in the median, and by about 0.3 e at most, in perchlorates, where our DFT code's match a calculation with all the electrons."}, "notes": ["Sites are numbered by element in the order of the structure's list, and are given only where an element's atoms differ by 0.05 e or more.", "A Bader charge is not an oxidation state: in a salt it's usually smaller, and in an alloy it also counts how the atoms share the space.", "Our own script averages the atoms' charges, and gives any maximum of the density on a bond between two like atoms of a non-metal or metalloid to those atoms.", "Electrons between the atoms, as in an electride, count as an atom's unless the density has a maximum there.", "The values leave out spin–orbit coupling."], "structure": {"cell": {"a": 4.706, "b": 12.203, "c": 16.143}, "sites": [["Ba", "4c", 0, 0.1303, 0.25], ["Ba", "8f", 0, 0.4206, 0.102], ["Au", "4c", 0, 0.8206, 0.25], ["Au", "8f", 0, 0.1452, 0.0431], ["Ga", "8f", 0, 0.2884, 0.5913]], "relaxed_in": "r²SCAN", "starting_structure": "a calculated one from the Alexandria database"}, "values": {"mean_charges_e": {"Ba": 1.22, "Au": -1.22, "Ga": 0.01}, "charges_of_unlike_sites_e": {"Au1": -1.34, "Au2": -1.16}, "mean_basin_volumes_Å3": {"Ba": 29.4, "Au": 33.8, "Ga": 21.1}}, "ground_state": {"method": "r²SCAN", "program": "our DFT code", "energy_above_hull_meV_per_atom": 83, "magnetic_order": "none"}, "run_times": {"this_property": ["Our DFT code, r²SCAN single point with Bader charges (16 atoms, 192 k-points): 27 s on 16 vCPUs (Intel Xeon)."]}}